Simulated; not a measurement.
{"formula": "(O2)SnF5", "space_group": "C2", "property": "a calculation that gave no result", "of": {"calculation": "magnetocrystalline anisotropy", "settings": {"functional": "r2SCAN", "self-consistent": false}}, "method": {"name": "magnetocrystalline anisotropy, for the crystal as relaxed in r²SCAN+rVV10", "program": "dft"}, "notes": ["The remaining notes are on the crystal's structure and ground state.", "Where the moments lie on non-metals, the gap in r²SCAN+rVV10 can be far narrower than a hybrid functional's.", "r²SCAN+rVV10 can choose the wrong magnetic order, or give one to a crystal that really has none."], "caution": "The crystal's structure or ground state is in some doubt; see the notes after the results.", "structure": {"cell": {"a": 9.008, "b": 4.094, "c": 6.628, "beta": 117.82}, "sites": [["Sn", "2a", 0, 0, 0], ["O", "2b", 0, 0.5297, 0.5], ["O", "2b", 0, 0.8076, 0.5], ["F", "2a", 0, 0.4984, 0], ["F", "4c", 0.1397, -0.0063, 0.843], ["F", "4c", 0.1917, 0.9956, 0.2969]], "relaxed_in": "r²SCAN+rVV10", "starting_structure": "a calculated one from the Alexandria database"}, "ground_state": {"method": "r²SCAN+rVV10", "program": "dft", "energy_above_hull_meV_per_atom": 0, "magnetic_order": "ferromagnetic", "kind_of_order_is_decided_in_this_method": false}, "notes_on_the_results": {"notes": ["The anisotropy is not settled, since second variation couldn't be solved, and self-consistent runs alone aren't made for an order of so low a symmetry. The finest k-mesh has 100 points, with a smearing of 0.05 eV.", "The remaining notes are on the crystal's structure and ground state.", "The magnetic order is undecided, since the lowest states are too close to rank with confidence."]}, "run_times": {"this_calculation": ["r²SCAN single point with force-theorem magnetic anisotropy, stopped by an error (8 atoms, 100 k-points, spin-polarised): 17 s on 16 vCPUs (AMD EPYC).", "r²SCAN single point (8 atoms, 100 k-points, spin-polarised): 10 s on 4 vCPUs (AMD EPYC).", "pymatgen, Ewald sums of magnetic dipoles: 1 s on 4 vCPUs (AMD EPYC).", "Together these used 5.3 vCPU-minutes."]}}